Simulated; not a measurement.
{"formula": "CuBr", "space_group": "F-43m", "property": "the optical frequencies, with the atoms that move in each", "method": {"name": "lattice dynamics at Γ, starting from the crystal as relaxed in vdW-DF2", "program": "VASP 6.6.1", "run_in": "vdW-DF2", "as_run": ["VASP calculated the vibrations at Γ from displacements in vdW-DF2, for the relaxed crystal."], "in_general": "The harmonic frequencies at the zone centre of the primitive cell are calculated in the ground state's own method and magnetic order, for a metal or an insulator. They leave out the longitudinal shift, anharmonicity and the rest of the zone, so they can't show that a crystal is stable. Against 15 or more crystals' measurements, r²SCAN's and HSE06's highest frequency was typically 2 or 3% off, more if soft. Our DFT code gives the force constants, or VASP the forces on displaced atoms, from which our own scripts take them. The scripts impose the crystal's symmetry and the acoustic sum rule, and find the modes."}, "notes": ["VASP calculated the vibrations at Γ from displacements in vdW-DF2, for the relaxed crystal."], "values": {"lowest_optical_vibration_at_Γ_in_cm⁻¹": 92, "highest_vibration_at_Γ_without_the_longitudinal_shift_in_cm⁻¹": 92}, "structure": {"cell": {"a": 5.934}, "sites": [["Cu", "4a", 0, 0, 0], ["Br", "4c", 0.25, 0.25, 0.25]], "relaxed_in": "vdW-DF2", "starting_structure": "a measured one from the Crystallography Open Database"}, "notes_on_the_results": {"notes": ["Optical vibrations at Γ in cm⁻¹: 92 (×3). Its kinetic energy is 56% Cu and 44% Br. In a polar crystal these are the transverse frequencies.", "Each element's frequency in cm⁻¹, if one of its atoms moved in every primitive cell, all in step, with the other atoms held, as a root mean square over sites and directions: Cu 69 and Br 61. The root mean square of all the frequencies at Γ, with the three acoustic ones as zero, is 65 cm⁻¹."]}, "run_times": {"this_calculation": ["VASP, vdW-DF2 forces in one displaced cell for Γ phonons, 4 runs (2 atoms, 9×9×9 k-mesh): 41 to 68 s each on 16 vCPUs, summing to 3.4 min."]}}